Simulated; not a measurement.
{"formula": "Ag2MgSnS4", "space_group": "I-4", "property": "thermal expansion", "method": {"name": "the quasi-harmonic approximation to first order (Grüneisen's relation), by finite displacements in r²SCAN", "program": "The DFT code for the forces and stresses, with our own scripts for the phonons and their sums", "known_error": "In our test of r²SCAN on 31 insulators without moments, mostly simple and all bonded in three dimensions, the mean coefficient near 300 K was typically 9% from the measured one, and nine in ten were within 20%, while the seven whose axes were compared, all uniaxial, were typically 1 × 10⁻⁶/K off along an axis and 4 at worst, which a crystal that expands more may exceed."}, "notes": ["The phonons are frozen waves at 3 special wavevectors, in supercells of up to 32 atoms, with the crystal pulled and pushed by up to 0.8%.", "The modes and the stiffness are kept as at 0 K, so above 300 K a real crystal's coefficient usually rises further than these do.", "The full quasi-harmonic approximation, which lets the crystal soften as it swells and here, as a simplification, takes each frequency as a straight line in the strain, tends to overshoot in insulators.", "The listed modes are at the volume of 0 K, and their Grüneisen parameters are for pressure from all sides. A single mode's is less sure than a group's, above all at a low frequency.", "Left out are defects, melting and other changes of phase, and any anharmonicity beyond the modes' shift with strain.", "A mean coefficient is over the directions, and at one temperature unless a range is named. The bulk moduli are Reuss's bound. Those at 0 and 300 K are the static lattice's at those temperatures' volumes, so they have only the softening that comes from swelling. The modes are grouped by frequency, and their Grüneisen parameters are weighted by heat capacity. Those, the thermal pressures and any compliances are at the volume of 0 K with zero-point motion, and the mean coefficient is the thermal pressure over three times the modulus there.", "Wavevectors q are in the reciprocal axes of the conventional cell.", "The values leave out spin–orbit coupling.", "The remaining notes are on the crystal's structure and ground state.", "r²SCAN puts Cu's and Ag's filled d levels too high, so such a compound's gap is typically 0.6 to 1.1 eV too narrow, and can close."], "values": {"mean_linear_expansion_at_300_K_1e-6_per_K": 5.7, "expansion_by_axis_at_300_K_1e-6_per_K": {"a": 9.2, "b": 9.2, "c": -1.2}, "thermal_pressure_by_axis_at_300_K_MPa_per_K": {"a": 1.0, "b": 1.0, "c": 0.83}, "compliances_at_0_K_per_TPa": {"S11 + S12": 23.4, "S13": -17.6, "S33": 41.6}, "mean_linear_expansion_by_temperature_1e-6_per_K": {"100 K": 1.1, "200 K": 4.6, "300 K": 5.7, "400 K": 6.2, "500 K": 6.5, "700 K": 6.7, "1000 K": 6.8, "1300 K": 6.8}, "mean_linear_expansion_from_300_to_1000_K_1e-6_per_K": 6.5, "fully_quasi_harmonic_expansion_at_300_K_1e-6_per_K": 5.9, "mean_gruneisen_parameter_at_300_K": 0.6, "mean_frequency_by_third_of_the_modes_cm-1": {"lowest": 52, "middle": 178, "highest": 327}, "gruneisen_parameter_by_third_of_the_modes": {"lowest": -0.8, "middle": 1.5, "highest": 1.4}, "part_of_mean_expansion_by_third_of_the_modes_1e-6_per_K": {"lowest": -2.8, "middle": 4.7, "highest": 3.8}, "thermal_pressure_at_300_K_MPa_per_K": 0.95, "zero_point_swelling_percent_of_volume": 0.51, "volume_at_300_K_Å3_per_atom": 24.08, "density_at_300_K_g_per_cm3": 4.2, "static_bulk_modulus_GPa": 57, "bulk_modulus_at_0_K_GPa": 56, "bulk_modulus_at_300_K_GPa": 55, "heat_capacity_at_constant_pressure_at_300_K_J_per_K_mol_atoms": 22.9, "specific_heat_at_300_K_J_per_g_K": 0.377, "calculated_wavevectors": [{"at": "q = (1/4, 1/4, 1/2)", "percent_of_zone": 50.0, "modes_as_cm-1_and_gruneisen_parameter": [[29, -2.4], [33, -1.6], [37, -2.5], [42, -1.2], [54, 0.0], [58, 0.3], [78, 0.3], [83, 0.1], [103, 1.1], [146, 1.2], [158, 1.1], [171, 0.99], [198, 1.97], [208, 1.92], [220, 1.79], [224, 1.7], [256, 1.48], [303, 1.36], [323, 1.42], [332, 1.26], [343, 1.39], [345, 1.36], [349, 1.25], [365, 1.29]]}, {"at": "q = (1/4, 1/4, 0)", "percent_of_zone": 25.0, "modes_as_cm-1_and_gruneisen_parameter": [[26, -2.1], [33, -3.0], [36, -1.2], [38, -2.1], [57, 0.7], [64, 0.4], [73, 0.4], [87, 0.6], [91, 1.0], [146, 1.0], [156, 1.0], [175, 1.16], [197, 2.05], [215, 1.65], [220, 1.75], [225, 1.73], [253, 1.5], [309, 1.27], [319, 1.54], [331, 1.26], [339, 1.29], [345, 1.37], [348, 1.42], [368, 1.24]]}, {"at": "q = (1/4, 1/4, 1)", "percent_of_zone": 25.0, "modes_as_cm-1_and_gruneisen_parameter": [[34, -2.3], [37, -1.8], [43, -0.4], [47, -0.4], [51, -0.3], [56, 0.1], [76, -0.7], [82, -0.2], [111, 1.3], [146, 1.2], [162, 1.1], [165, 1.1], [198, 2.0], [205, 2.08], [221, 1.72], [223, 1.78], [260, 1.47], [298, 1.4], [327, 1.31], [332, 1.29], [344, 1.51], [347, 1.38], [351, 1.03], [362, 1.37]]}]}, "structure": {"cell": {"a": 5.84, "c": 11.214}, "sites": [["Ag", "2a", 0, 0, 0], ["Ag", "2c", 0, 0.5, 0.25], ["Mg", "2b", 0, 0, 0.5], ["Sn", "2d", 0, 0.5, 0.75], ["S", "8g", 0.2306, 0.254, 0.6254]], "relaxed_in": "r²SCAN", "starting_structure": "a calculated one from the Alexandria database"}, "ground_state": {"method": "r²SCAN", "program": "dft", "energy_above_hull_meV_per_atom": 5, "magnetic_order": "none"}, "notes_on_the_results": {"notes": ["As a check, a set that samples the zone more coarsely (3 special wavevectors, in supercells of up to 16 atoms) gives a mean coefficient of 5.6 × 10⁻⁶/K and a mean Grüneisen parameter of 0.59, both at 300 K. Along an axis the two sets' coefficients differ by up to 0.4 × 10⁻⁶/K. Both sets were chosen by the learned potentials PET-OMAD and PET-MAD, which give 4.1 and 6.7 × 10⁻⁶/K for the mean coefficient at 300 K, on structures that the potentials relaxed and DFT didn't.", "In the coarser set of wavevectors, the Grüneisen parameters of the groups of modes differ by up to 0.07, and their mean frequencies by up to 2%.", "Modes with a negative Grüneisen parameter, which stiffen as the crystal swells, take 3.2 × 10⁻⁶/K from the mean coefficient, which is 36% of what the rest adds. In the coarser set that share is 39%. They lie at 36 cm⁻¹ on average, with 74% of their kinetic energy on Ag.", "In DFT the crystal has no imaginary mode at the wavevectors that were calculated for these numbers, near the volume that zero-point motion gives it. It is stable throughout the zone in the learned potentials PET-OMAD, PET-MAD and PET-OMat, on structures that the potentials relaxed and DFT didn't.", "A separate calculation of its harmonic spectrum, by frozen waves, found no imaginary mode at its own wavevectors."]}, "run_times": {"this_property": ["The learned potential PET-OMAD, relaxation, and quasi-harmonic phonons in supercells (8-atom unit cell): 1.9 min on 4 vCPUs (AMD EPYC).", "The learned potential PET-MAD, relaxation, and quasi-harmonic phonons in supercells (8-atom unit cell): 4.0 min on 4 vCPUs (AMD EPYC).", "The learned potential PET-OMat, relaxation, and quasi-harmonic phonons in supercells (8-atom unit cell): 1.9 min on 4 vCPUs (AMD EPYC).", "r²SCAN single point (8 atoms, 128 k-points): 12 s on 4 vCPUs (AMD EPYC).", "r²SCAN single point, 15 runs (8 atoms, 128 k-points): 11 to 16 s each on 4 vCPUs (AMD EPYC), summing to 3.1 min.", "r²SCAN single point, 368 runs: from 8 s (16 atoms, 64 k-points) to 39 s (32 atoms, 36 k-points) on 16 vCPUs (AMD EPYC), summing to 2.2 h.", "Together these used 36 vCPU-hours."]}}